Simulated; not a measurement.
{"formula": "CaLaCoO4", "space_group": "I4mm", "property": "band gap under pressure", "method": {"name": "r²SCAN+U (U = 2.3 eV on Co), from cells of slightly less and more volume with the shape and atoms relaxed, at 0 K", "program": "dft", "known_error": "In our tests of r²SCAN on nine mostly stiff crystals without moments, the gap's dE/d ln V was on average 1.0 eV from the measured one and its dE/dP 7 meV per GPa, though a soft crystal's error per GPa can be many times that."}, "notes": ["The remaining notes are on the crystal's structure and ground state.", "In a compound of low-spin Fe, Co or Ni without moments, the gap in r²SCAN+U can be too wide as well as too narrow."], "caution": "Some of these results are doubtful; see the notes after them.", "values": {"gap_slope_with_pressure_meV_per_GPa": -1.7, "gap_slope_with_log_volume_eV": 0.29, "least_direct_gap_slope_with_log_volume_eV": -2.77, "hydrostatic_bulk_modulus_GPa": 171}, "structure": {"cell": {"a": 3.758, "c": 12.005}, "sites": [["Ca", "2a", 0, 0, 0], ["La", "2a", 0, 0, 0.2791], ["Co", "2a", 0, 0, 0.6307], ["O", "2a", 0, 0, 0.4728], ["O", "2a", 0, 0, 0.8031], ["O", "4b", 0, 0.5, 0.1372]], "relaxed_in": "r²SCAN+U (U = 2.3 eV on Co)", "starting_structure": "a calculated one from the Alexandria database"}, "ground_state": {"method": "r²SCAN+U", "program": "dft", "energy_above_hull_meV_per_atom": 27, "band_gap_eV": 1.48, "magnetic_order": "none"}, "notes_on_the_results": {"notes": ["With 2% less and more volume (steps of 0.02 in ln V), and the shape and atoms relaxed, the pressure changes by +3.56 and −3.26 GPa, which is a bulk modulus of 171 GPa. Each 1% of volume changes a by 0.33% and c by 0.34%.", "The r²SCAN+U gap changes by −7 meV when squeezed and by +5 meV when stretched, so dE/d ln V is 0.29 eV and dE/dP is −1.7 meV per GPa.", "The least direct gap changes by +55 meV when squeezed and by −56 meV when stretched, so its dE/d ln V is −2.77 eV and its dE/dP is 16.2 meV per GPa.", "A slope of under 1 eV in the volume is within the method's error, so even its sign is unsure."]}, "run_times": {"this_property": ["r²SCAN+U relaxation in a fixed cell, 5 runs (7 atoms, 512 k-points): from 10 s (1 step) to 22 s (6 steps) on 4 vCPUs (AMD EPYC), summing to 85 s.", "r²SCAN+U single point with band energies, 3 runs (7 atoms, 512 k-points, bands at 49 k-points): 9 to 11 s each on 4 vCPUs (AMD EPYC), summing to 31 s.", "Together these used 7.7 vCPU-minutes."]}}